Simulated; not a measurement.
{"formula": "Ba3BN3", "space_group": "P4/mmm", "property": "Seebeck coefficient against doping and temperature", "of": {"carriers": "holes"}, "method": {"name": "Boltzmann equation at a constant relaxation time, on HSE06's bands with spin–orbit coupling, as our own script fitted them to its levels and r²SCAN's", "program": "The DFT code and BoltzTraP2 26.3.1", "known_error": "In our tests on 16 doped crystals with gaps under 1 eV in r²SCAN, it missed 66 measured coefficients by 20 μV/K in the median, and nine in ten by under 70. Our checks add no k-points between the lines that a note describes, so a value can occasionally be off by several times what they show, above all where many bands cross near an edge, as in a supercell."}, "notes": ["Each mass is that of one parabolic band with as many holes and the same conductivity or Seebeck coefficient.", "While one sign of carrier conducts, the coefficient depends on how the relaxation time changes with energy, and not on its length. The second set of values has scattering in proportion to the density of states, which in doped crystals missed measurements by more, nearly always falling short, and sometimes had the wrong sign.", "Doping only moves the Fermi level in the static crystal's bands, which is crude at 10²¹ per cm³. Phonon drag and polarons are left out, and whether the crystal can be so doped or so heated isn't calculated."], "caution": "Some of these results are doubtful; see the notes after them.", "structure": {"cell": {"a": 4.127, "c": 8.67}, "sites": [["Ba", "1a", 0, 0, 0], ["Ba", "2h", 0.5, 0.5, 0.29], ["B", "1b", 0, 0, 0.5], ["N", "1c", 0.5, 0.5, 0], ["N", "2g", 0, 0, 0.3439]], "relaxed_in": "r²SCAN", "starting_structure": "a calculated one from the Open Quantum Materials Database"}, "values": {"net_doping_per_cm3": [1e+18, 1e+19, 1e+20, 1e+21], "seebeck_coefficient_microvolt_per_K": {"300 K": [513, 318, 152, 79], "600 K": [661, 465, 280, 146], "900 K": [750, 555, 362, 195]}, "seebeck_coefficient_with_scattering_by_density_of_states_microvolt_per_K": {"300 K": [441, 247, 76, 31], "600 K": [549, 352, 166, 56], "900 K": [611, 430, 239, 95]}, "seebeck_coefficient_by_axis_microvolt_per_K": {"a": {"300 K": [514, 319, 152, 78], "600 K": [659, 462, 277, 139], "900 K": [740, 545, 352, 181]}, "c": {"300 K": [457, 263, 114, null], "600 K": [803, 610, 456, 365], "900 K": [965, 777, 581, 378]}}, "conductivity_over_relaxation_time_1e18_per_ohm_m_s": {"300 K": [0.039, 0.39, 3.4, 26], "600 K": [0.031, 0.31, 2.9, 25], "900 K": [0.027, 0.27, 2.6, 24]}, "conductivity_over_relaxation_time_by_axis_1e18_per_ohm_m_s": {"a": {"300 K": [0.058, 0.57, 5.1, 39], "600 K": [0.045, 0.45, 4.3, 37], "900 K": [0.038, 0.38, 3.8, 34]}, "c": {"300 K": [0.0019, 0.018, 0.11, null], "600 K": [0.0015, 0.015, 0.15, 2.3], "900 K": [0.0035, 0.035, 0.36, 5.0]}}, "undoped_seebeck_coefficient_microvolt_per_K": {"600 K": -354, "900 K": -262}, "undoped_seebeck_coefficient_with_scattering_by_density_of_states_microvolt_per_K": {"600 K": -946, "900 K": -687}, "undoped_seebeck_coefficient_by_axis_microvolt_per_K": {"a": {"600 K": -296, "900 K": -230}, "c": {"600 K": -1046, "900 K": -582}}, "undoped_conductivity_over_relaxation_time_1e18_per_ohm_m_s": {"600 K": 1.6e-05, "900 K": 0.0023}, "undoped_conductivity_over_relaxation_time_by_axis_1e18_per_ohm_m_s": {"a": {"600 K": 2.3e-05, "900 K": 0.0032}, "c": {"600 K": 3.8e-06, "900 K": 0.00064}}, "undoped_carriers_of_each_sign_per_cm3": {"600 K": 180000000000000.0, "900 K": 2.8e+16}, "fermi_level_below_the_valence_band_top_eV": {"300 K": [-0.09, -0.03, 0.05, 0.19], "600 K": [-0.25, -0.13, 0.0, 0.17], "900 K": [-0.44, -0.27, -0.08, 0.13]}, "conductivity_mass_in_electron_masses": {"300 K": [0.72, 0.73, 0.83, 1.1], "600 K": [0.92, 0.92, 0.96, 1.1], "900 K": [1.1, 1.1, 1.1, 1.2]}, "seebeck_mass_in_electron_masses": {"300 K": [1.2, 1.2, 1.3, 2.7], "600 K": [1.8, 1.9, 2.0, 2.9], "900 K": [2.5, 2.5, 2.6, 3.1]}, "highest_power_factor_over_relaxation_time_1e10_W_per_m_K2_s": {"300 K": 16, "600 K": 54, "900 K": 92}, "doping_at_that_power_factor_per_cm3": {"300 K": 1e+21, "600 K": 1e+21, "900 K": 1e+21}, "seebeck_coefficient_at_that_power_factor_microvolt_per_K": {"300 K": 79, "600 K": 146, "900 K": 195}, "with_a_coefficient_of_at_least_100_microvolt_per_K": {"highest_power_factor_over_relaxation_time_1e10_W_per_m_K2_s": {"300 K": 14}, "doping_at_that_power_factor_per_cm3": {"300 K": 5e+20}, "seebeck_coefficient_at_that_power_factor_microvolt_per_K": {"300 K": 101}}, "gap_of_these_bands_eV": 1.31}, "ground_state": {"method": "r²SCAN", "program": "dft", "energy_above_hull_meV_per_atom": 8, "magnetic_order": "none"}, "notes_on_the_results": {"notes": ["The bands are r²SCAN's, corrected by a fit to HSE06's own levels at 48 k-points. Near the edges the fit misses a point that is left out of it by about 4 meV, on average.", "The bands have a gap of 1.31 eV, against a gap of 0.75 eV in r²SCAN with spin–orbit coupling.", "Within 0.3 eV of their top, the valence bands have maxima at Z (one valley), at A (one valley, 0.09 eV lower), at Z (one valley, 0.14 eV lower) and at A (one valley, 0.26 eV lower). Valleys with a barrier of under 15 meV between them count as one. Where two bands cross, the interpolation can make the crossing look like a valley.", "The sums count the calculated bands' states within 1.2 eV of the band edges, with BoltzTraP2's limit on the Fermi function's argument (fd._FD_XMAX) set to 60. For the second set, our script finds the mean squared velocity at each energy in bins of 0.005 meV, on up to eight randomly shifted k-meshes.", "BoltzTraP2 interpolated the bands from 422 k-points that symmetry leaves distinct, and misses further points near the edges by about 1 meV. The crystal's lattice planes lie up to 8.7 Å apart, so each k-point near a band edge was put on a line of 12 across the zone, at right angles to those planes. As a check, the sums were repeated with lines of half as many, and with a Fourier series that is smoother from one line to the next, each time with other random shifts. That changes the given tables of Seebeck coefficients and conductivities by 5% or less, with a coefficient's size taken as at least 86 μV/K and at most 500. Any that it changes by over 5%, or doesn't give, is null, as is an axis's coefficient wherever its conductivity is. So is any mass or power factor that rests on one, or itself changes by over 10%, or whose best doping isn't settled. The values along an axis are null wherever it conducts under 2% as well as the best, since the fit's errors of a few meV can exceed the bands' own dispersion along it.", "At 900 K and light doping, the undoped crystal's own electrons and holes shrink the second set's values. Those values then hang on the gap.", "The undoped values hang on the gap, and the coefficient above all on the assumption that electrons and holes have the same relaxation time. At 600 and 900 K they hold only for a perfect crystal, since a real one's defects can outnumber so few carriers. At 300 K so few carriers cross the gap that they aren't given.", "The values without an axis are for grains of all orientations side by side. It can conduct under 5% as well along c as it does at best, so the coefficient there is of little use, and a few carriers of the other sign can set it.", "The highest power factor is sought among the dopings of 10¹⁷ to 10²¹ per cm³ that give the coefficient the carriers' own sign, and leave the Fermi level within 0.5 eV of the gap. At 300, 600 and 900 K it is still rising at one of those limits. At 300 K its coefficient is under 100 μV/K in size, so the carriers' own conduction of heat would leave a poor thermoelectric.", "The remaining notes are on the crystal's structure and ground state.", "At its size, the gap in r²SCAN is typically 20 to 40% too narrow, by our tests, and can be under half the real one."]}, "run_times": {"this_property": ["r²SCAN+SOC single point with band energies, 3 runs (7 atoms, 128 k-points): from 14 s (bands at 40 k-points) to 23 s (bands at 55 k-points) on 16 vCPUs (Intel Xeon), summing to 53 s.", "r²SCAN+SOC single point with band energies (7 atoms, 128 k-points, bands at 12 k-points): 19 s on 4 vCPUs (Intel Xeon).", "Gaussian-process model of a hybrid's correction to the bands, 3 runs: 2 s each on 4 vCPUs (AMD EPYC), summing to 6 s.", "HSE06+SOC single point with band energies, 2 runs (7 atoms, 75 k-points, light settings): 30 s (bands at 20 k-points) and 79 s (bands at 16 k-points) on 16 vCPUs.", "r²SCAN+SOC single point with band energies, 2 runs (7 atoms, 128 k-points): 12 s (bands at 127 k-points) and 14 s (bands at 128 k-points) on 16 vCPUs (Intel Xeon).", "BoltzTraP2, band interpolation and Boltzmann transport, 3 runs (7 atoms, 6 bands): from 10 s (422 irreducible k-points) to 12 s (254 irreducible k-points) on 4 vCPUs (AMD EPYC), summing to 32 s.", "BoltzTraP2, band interpolation and search for valleys (7 atoms, 6 bands, 173 irreducible k-points): 3 s on 4 vCPUs (AMD EPYC).", "Together these used 54 vCPU-minutes."]}}